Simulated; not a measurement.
{"formula": "CrNi2", "space_group": "I4/mmm", "property": "magnetocrystalline anisotropy and orbital moments", "method": {"name": "r²SCAN with spin–orbit coupling, in the projected form, by second variation, summed by tetrahedra", "program": "dft", "known_error": "On 20 ferromagnetic metals in our tests, given their measured structures and orders, it had the measured easy direction for 16 and the anisotropy constant within a factor of two for 10, but another order can reverse its sign. r²SCAN has no unique form for spins that can tilt. On 60 random magnets with small cells, in the DFT code but with smearing, older PAW data and coarser k-meshes, the spin–orbit part in its multicollinear form, which we trust less, differed from the projected form's by a median of 21%, and had the other sign for 6. In the projected form, second variation came within 10% of self-consistent runs for 56 of the 58 of those that had both."}, "notes": ["In the calculated order, spins are opposed in all of the Cr–Cr pairs at 2.50 Å and in none at 3.54 Å. The real crystal's pattern can be another.", "The anisotropy is for 0 K, and includes the dipolar energy. We haven't tested the orbital moments against measurements.", "The remaining notes are on the crystal's structure and ground state.", "r²SCAN puts the magnetic metals Cr, Fe and Co too low in energy beside many of their compounds, so one that has been made can seem unstable, most of all where that element is among its competing phases.", "r²SCAN can give a metal moments that are too large, or that the real one lacks, and can choose the wrong order.", "r²SCAN's large moments on Cr made several metals' volumes over 5% too large in our tests."], "values": {"anisotropy_constant_MJ_per_m3": 0.41, "anisotropy_energy_meV_per_magnetic_atom": 0.086, "easy_axis": "c", "hard_axis": "[110]", "direction_is_clear_of_the_k_point_error": true, "spin_magnetisation_T": 0.19, "orbital_moments_μB": {"spins along c": {"Cr": -0.007, "Ni": 0.024}, "spins along [1 −1 0]": {"Cr": 0.004, "Ni": 0.019}}}, "structure": {"cell": {"a": 2.504, "c": 10.691}, "sites": [["Cr", "2a", 0, 0, 0], ["Ni", "4e", 0, 0, 0.33]], "relaxed_in": "r²SCAN", "starting_structure": "a calculated one from the Open Quantum Materials Database"}, "ground_state": {"method": "r²SCAN", "program": "dft", "energy_above_hull_meV_per_atom": 10, "magnetic_order": "ferrimagnetic"}, "notes_on_the_results": {"notes": ["Spin–orbit coupling is added to the collinear state by second variation. In r²SCAN the spin moments within atomic spheres are Cr 2.47 and −2.51; Ni 0.33 μB. The magnetic atoms are taken to be those of Cr.", "The easiest direction is c. Spins along [1 −1 0] cost 0.086 meV per magnetic atom more, and along [110], the hardest, 0.139. The barrier between the first two is K = 0.41 MJ/m³, to within about 0.04 from the k-points and how they are summed. The order has less symmetry than the crystal, and these directions are for one of its domains.", "In meV per magnetic atom, the energy along [1 −1 0] less that along c is made of +0.022 from spin–orbit coupling in second variation with smearing, +0.016 from removing the smearing and +0.048 from the dipolar fields between the atoms (without a sample's shape). Half the change in each element's spin–orbit energy is Cr +0.024, Ni −0.003. That splits what two elements cause together equally between them, and would add up to the first part if second order were exact. The shares leave out what removing the smearing adds, so they are at best a rough guide to which element causes the anisotropy.", "Orbital moments are means over a site's atoms, projected on orthogonalised (Löwdin) atomic orbitals, in second variation, and positive where parallel to the atom's spin.", "The anisotropy field 2|K|/M would be 5.4 T and the hardness 3.74, but no field, magnetic hardness or energy product is given as a value where μ₀M is under 0.2 T.", "The dipolar part is summed over the spin density of the run without spin–orbit coupling. It leaves out each atom's field on itself, taking an atom to be all the points that lie nearest to it. With touching spheres as the atoms, it would be +0.050 meV per magnetic atom, in place of +0.048.", "In its projected form, r²SCAN sees the spin density only along the direction that is being tested, so a tilt of the spins away from that direction has no exchange field.", "The finest k-mesh has 4,608 points. The directions' energies are summed on it by tetrahedra, which have no smearing but converge more slowly with the k-mesh. The density, the spin and orbital moments and the elements' shares have a Gaussian smearing of 0.1 eV. The PAW data and the cutoff, of 528 eV, are the defaults of the DFT code."]}, "run_times": {"this_property": ["r²SCAN single point (6 atoms, 576 k-points, spin-polarised): 16 s on 4 vCPUs (Intel Xeon).", "NumPy and SciPy, dipolar sum over the spin density: 2 s on 4 vCPUs (Intel Xeon).", "r²SCAN single point with force-theorem magnetic anisotropy, continued from the converged state (6 atoms, 576 k-points, 4,608-point k-mesh for the non-self-consistent bands, spin-polarised): 2.8 min on 4 vCPUs (Intel Xeon).", "Together these used 12 vCPU-minutes."]}}